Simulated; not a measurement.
{"material": "amorphous Ge₃₀Si₂₉As₁₀Te₃₁", "family": "selector and phase-change alloys", "design": {"base": "Te", "second": "Si", "second_percent": 29, "third": "As", "third_percent": 10, "fourth": "Ge", "fourth_percent": 30}, "nominal_atomic_percent": {"As": 10.0, "Ge": 30.0, "Si": 29.0, "Te": 31.0}, "method": "One cell of this glass, which learned potentials quenched from the melt and DFT then relaxed. One cell's values scatter about the glass's. The melts were cooled under a load, which was chosen to bring six trial glasses near their measured densities. So fast a quench leaves more disorder than a real glass has, and the composition may really crystallise or unmix. VASP then calculated the cells in r²SCAN+rVV10 at one k-point, without spin. A cell counts as relaxed if no force is over 0.15 eV/Å. A learned potential proposes how the ions follow a strain or a field, and directions in which it slides are pinned. That can leave one cell's modulus a fifth too high. The moduli are Voigt's averages, an upper bound. Neighbours are counted within 0.4 Å of the sum of their covalent radii but not across four-membered rings, and their means are over the atoms. The mean bond length averages each kind of bond's median. The formation energy is from the elements' crystals and molecules, whose runs had their own cutoff and k-meshes, with no correction. The electrons' responses are plain r²SCAN's. The spectrum is of independent electrons on a finer mesh, with the empty bands raised by HSE06's shift. Tauc's line is fitted where α is 100,000 to 400,000 per cm. The index is at 1550 nm, from that spectrum alone. The index leaves out the defects' absorption, below the Tauc gap or under 0.25 eV in r²SCAN. A nearly gapless cell's index can be a fifth from the others'.", "check_against_measurements": {"summary": "Against measurements on chalcogenide films and glasses, this method's mean error, and its root-mean-square error in a change, were: density 3% low and 4% (32 cases, and 1 with no value); Young's modulus 14% low and 20% (32 cases); index 7% high and 11% (18 cases); dielectric constant κ 4% high and 24% (8 cases, and 2 with no value); Tauc gap 22% low and 29% (27 cases). Over amorphous materials of all sorts, they were 1% high and 2% for 50 bond lengths, and 1% high and 13% for 53 coordination numbers. Between like materials the Tauc gap did no better than predicting no change. There were too few cases to judge dielectric constant κ. No formation energy or thermal conductivity was compared.", "properties": {"density": {"bar": "met", "least_change_taken_as_resolved": "10%"}, "Young's modulus": {"bar": "missed, with an error in a change of 20%, against a bar of 13% and 44% for predicting no change", "least_change_taken_as_resolved": "22%"}, "refractive index": {"bar": "missed, with an error in a change of 11%, against a bar of 3.5% and 22% for predicting no change", "least_change_taken_as_resolved": "13%"}, "mean bond length": {"bar": "missed, with an error in a change of 2.7% among films, against a bar of 2% and 22% for predicting no change", "least_change_taken_as_resolved": "4%"}, "mean coordination number": {"bar": "missed, with an error in a change of 13% (15% among films), against a bar of 10% and 69% for predicting no change", "least_change_taken_as_resolved": "17%"}}, "failed": {"Tauc gap, between like materials": "an error in a change of 29%, against a bar of 9% and 24% for predicting no change"}}, "atoms_in_the_cell": {"As": 10, "Ge": 30, "Si": 29, "Te": 31}, "density_g_per_cm3": 4.652, "youngs_modulus_gpa": 42.965, "mean_coordination": 3.28, "mean_bond_length_angstrom": 2.504, "formation_energy_ev_per_atom": 0.085, "refractive_index": 3.975, "tauc_gap_ev": 0.749, "bulk_modulus_gpa": 28.327, "shear_modulus_gpa": 17.224, "hse06_gap_between_levels_at_gamma_ev": 0.501, "failures": ["It gave no response to a field. Its gap in r²SCAN is under 0.25 eV, which is too narrow for a finite field."], "structure_from_the_learned_potential": {"cubic_cell_side_angstrom": 14.019, "positions_angstrom": {"As": [[13.291, 3.582, 4.748], [9.0, 11.076, 1.672], [3.186, 13.277, 6.428], [1.007, 10.526, 6.036], [2.536, 4.593, 11.089], [4.869, 6.288, 13.692], [7.895, 8.22, 11.76], [5.626, 6.573, 9.646], [4.284, 2.876, 10.778], [13.055, 6.495, 10.58]], "Ge": [[10.502, 11.75, 8.076], [4.573, 10.423, 11.515], [0.93, 12.522, 9.54], [8.176, 6.1, 1.528], [4.269, 11.476, 7.643], [11.586, 13.969, 8.297], [11.866, 2.754, 13.092], [9.722, 11.29, 11.859], [11.408, 13.161, 11.92], [2.908, 13.685, 10.405], [3.627, 2.448, 13.761], [5.175, 1.295, 7.284], [2.698, 9.294, 13.917], [0.693, 6.819, 8.793], [13.017, 9.241, 6.667], [10.12, 1.95, 8.872], [7.889, 11.628, 13.543], [6.077, 12.907, 3.865], [2.82, 0.124, 12.826], [3.682, 12.439, 4.126], [4.805, 12.253, 9.903], [0.439, 6.276, 0.295], [11.245, 8.142, 10.084], [7.271, 6.354, 13.219], [11.95, 5.838, 0.709], [10.298, 8.828, 12.383], [7.77, 10.063, 5.203], [2.533, 8.329, 11.594], [5.512, 4.86, 5.981], [8.712, 3.661, 0.973]], "Si": [[12.057, 9.983, 8.735], [13.286, 0.215, 6.641], [4.009, 6.454, 11.448], [11.566, 5.562, 7.258], [2.679, 9.717, 7.555], [10.126, 13.209, 4.659], [0.969, 12.65, 7.121], [13.873, 2.511, 6.857], [7.069, 10.855, 3.058], [6.526, 0.509, 2.187], [5.0, 8.614, 0.291], [0.564, 0.7, 13.334], [6.036, 4.27, 9.983], [4.215, 5.964, 7.822], [6.464, 9.759, 12.844], [2.021, 2.982, 7.672], [6.687, 13.492, 6.187], [6.503, 11.198, 6.885], [6.55, 7.085, 3.167], [13.471, 6.889, 6.799], [2.28, 5.049, 8.774], [0.22, 7.626, 12.278], [1.636, 8.895, 9.45], [3.39, 1.568, 9.014], [9.914, 11.12, 5.746], [13.987, 10.403, 10.012], [13.024, 13.748, 10.188], [5.598, 9.138, 2.489], [8.699, 11.723, 9.703]], "Te": [[6.737, 0.022, 13.711], [10.827, 4.418, 5.171], [12.488, 14.013, 4.256], [7.307, 9.797, 8.895], [4.509, 5.696, 3.406], [8.828, 0.828, 6.078], [3.709, 11.778, 13.747], [13.484, 10.091, 12.468], [11.546, 9.614, 4.588], [3.656, 7.835, 6.244], [7.082, 3.246, 7.946], [7.04, 13.694, 9.899], [12.462, 3.606, 8.721], [1.026, 2.753, 0.664], [14.001, 1.871, 11.131], [12.578, 13.502, 0.227], [7.285, 2.725, 3.094], [9.712, 6.643, 8.514], [3.645, 2.872, 5.656], [3.406, 9.9, 3.618], [0.709, 5.784, 4.917], [10.826, 5.2, 12.464], [4.145, 1.669, 2.31], [10.275, 7.59, 1.711], [2.051, 13.862, 2.697], [7.781, 7.414, 5.372], [7.603, 4.045, 11.935], [11.262, 3.487, 1.859], [9.954, 1.351, 11.641], [0.859, 8.556, 1.593], [9.373, 13.598, 2.259]]}}, "structure_relaxed_by_dft": {"cubic_cell_side_angstrom": 14.007, "positions_angstrom": {"As": [[13.295, 3.529, 4.69], [9.03, 11.039, 1.684], [3.166, 13.284, 6.44], [1.01, 10.508, 5.965], [2.407, 4.658, 11.097], [4.741, 6.25, 13.744], [7.899, 8.033, 11.836], [5.615, 6.505, 9.729], [4.098, 2.888, 10.825], [13.031, 6.567, 10.641]], "Ge": [[10.465, 11.745, 8.061], [4.653, 10.379, 11.539], [0.892, 12.455, 9.466], [8.161, 6.041, 1.611], [4.244, 11.416, 7.595], [11.549, 13.971, 8.296], [11.891, 2.938, 12.878], [9.787, 11.22, 11.87], [11.424, 13.152, 11.953], [2.875, 13.588, 10.376], [3.863, 2.351, 13.642], [5.172, 1.296, 7.368], [2.659, 9.423, 13.944], [0.655, 6.754, 8.78], [13.012, 9.24, 6.613], [10.113, 1.991, 8.869], [7.921, 11.517, 13.514], [6.113, 12.913, 3.904], [2.891, 0.061, 12.794], [3.7, 12.444, 4.146], [4.772, 12.157, 9.868], [0.474, 6.398, 0.288], [11.183, 8.137, 10.005], [7.172, 6.218, 13.331], [11.912, 5.966, 0.515], [10.349, 8.714, 12.356], [7.768, 10.064, 5.215], [2.649, 8.487, 11.549], [5.547, 4.793, 5.977], [8.807, 3.652, 0.963]], "Si": [[12.02, 9.965, 8.674], [13.244, 0.223, 6.615], [3.96, 6.482, 11.466], [11.512, 5.541, 7.183], [2.626, 9.68, 7.535], [10.064, 13.252, 4.637], [0.937, 12.629, 7.057], [13.849, 2.509, 6.843], [7.082, 10.839, 3.065], [6.577, 0.476, 2.168], [4.93, 8.57, 0.337], [0.672, 0.767, 13.299], [5.949, 4.199, 10.148], [4.246, 5.908, 7.847], [6.5, 9.608, 12.893], [1.995, 2.942, 7.682], [6.683, 13.512, 6.268], [6.508, 11.195, 6.921], [6.551, 7.081, 3.207], [13.419, 6.885, 6.765], [2.274, 5.013, 8.766], [0.214, 7.774, 12.28], [1.59, 8.852, 9.43], [3.326, 1.511, 9.027], [9.899, 11.147, 5.719], [13.937, 10.358, 9.969], [13.001, 13.689, 10.169], [5.602, 9.113, 2.509], [8.704, 11.665, 9.736]], "Te": [[6.761, 13.939, 13.63], [10.816, 4.303, 5.115], [12.418, 0.047, 4.224], [7.289, 9.743, 8.915], [4.438, 5.775, 3.474], [8.794, 0.899, 6.076], [3.874, 11.809, 13.814], [13.522, 10.255, 12.463], [11.539, 9.666, 4.539], [3.663, 7.784, 6.275], [7.023, 3.194, 8.099], [7.017, 13.615, 9.966], [12.447, 3.641, 8.682], [1.221, 2.918, 0.443], [0.124, 1.793, 11.0], [12.642, 13.639, 0.245], [7.262, 2.772, 2.986], [9.648, 6.602, 8.454], [3.649, 2.847, 5.682], [3.433, 9.888, 3.627], [0.639, 5.799, 4.852], [10.61, 5.3, 12.316], [4.217, 1.696, 2.348], [10.246, 7.579, 1.74], [2.079, 13.88, 2.685], [7.854, 7.426, 5.361], [7.371, 3.794, 12.228], [11.438, 3.546, 1.65], [9.941, 1.369, 11.668], [0.719, 8.737, 1.581], [9.388, 13.619, 2.208]]}}, "run_times": ["melt and quench on a learned NEP in LAMMPS, and an anneal on PET-MAD-S 1.6, 6 runs (100 atoms): 1,315 to 1,754 s each on 4 vCPUs (AMD EPYC).", "r²SCAN+rVV10 relaxation in VASP, 6 runs (100 atoms): 326 to 775 s each on 16 vCPUs (AMD EPYC, Intel Xeon).", "a step, with no result, 4 runs: 91 to 109 s each on 16 vCPUs (AMD EPYC).", "r²SCAN+rVV10 elastic constants in VASP, 6 runs (100 atoms): 787 to 1,993 s each on 16 vCPUs (AMD EPYC, Intel Xeon).", "HSE06 levels in VASP, 4 runs (100 atoms): 157 to 167 s each on 16 vCPUs (AMD EPYC).", "r²SCAN optical spectrum in VASP, 4 runs (100 atoms): 496 to 581 s each on 16 vCPUs (AMD EPYC)."]}